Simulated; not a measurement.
{"formula": "LaMgCo", "space_group": "Cmcm", "property": "Bader charges", "method": {"name": "r²SCAN, with Bader's analysis of the density", "program": "our DFT code", "known_error": "In our tests on over 100 crystals, our DFT code's and VASP's mean charges of an element differed by 0.01 e in the median, and by about 0.3 e at most, in perchlorates, where our DFT code's match a calculation with all the electrons."}, "notes": ["A Bader charge is not an oxidation state: in a salt it's usually smaller, and in an alloy it also counts how the atoms share the space.", "Our own script averages the atoms' charges, and gives any maximum of the density on a bond between two like atoms of a non-metal or metalloid to those atoms.", "Electrons between the atoms, as in an electride, count as an atom's unless the density has a maximum there.", "The remaining notes are on the crystal's structure and ground state.", "r²SCAN puts the magnetic metals Cr, Fe and Co too low in energy beside many of their compounds, so one that has been made can seem unstable, most of all where that element is among its competing phases.", "r²SCAN can give a metal moments that are too large, or that the real one lacks, and can choose the wrong order."], "structure": {"cell": {"a": 4.186, "b": 17.817, "c": 3.924}, "sites": [["La", "4c", 0, 0.0928, 0.25], ["Mg", "4c", 0, 0.2942, 0.25], ["Co", "4c", 0, 0.4686, 0.25]], "relaxed_in": "r²SCAN", "starting_structure": "a calculated one from the Alexandria database"}, "values": {"mean_charges_e": {"La": 1.14, "Mg": 0.08, "Co": -1.22}, "mean_basin_volumes_Å3": {"La": 25.6, "Mg": 24.7, "Co": 22.9}}, "ground_state": {"method": "r²SCAN", "program": "our DFT code", "energy_above_hull_meV_per_atom": 77, "magnetic_order": "antiferromagnetic"}, "run_times": {"this_property": ["Our DFT code, r²SCAN single point with Bader charges (12 atoms, 320 k-points, spin-polarised): 54 s on 16 vCPUs (AMD EPYC)."]}}